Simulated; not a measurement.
{"formula": "UHfN2", "space_group": "R-3m", "property": "relaxed structure and formation energy", "method": {"name": "r²SCAN", "program": "dft", "known_error": "On compounds of Pa to Cm in our tests, with or without rVV10, it missed over 50 measured formation enthalpies by 0.07 to 0.08 eV per atom and 147 volumes by 2.2% on average. Its competing phases and elements may have used any of our builds. Put on one zero, their energies agreed within 0.13 meV per atom in nine of ten, but about one magnetic run in fifty ended in another state."}, "notes": ["A learned potential took the relaxation's first steps, and DFT finished it. No distortion of lower symmetry was looked for, except any that an order of spins or orbitals brings, so the crystal may be unstable against one.", "The values with spin–orbit coupling rest on a further run, with no atom moved and the spins started along c. All the others leave it out. With Pa to Cm we haven't tested the coupling's effect on the formation energy against measurement, and it can differ much between functionals and between programs.", "The hull is built from a list of measured and predicted phases of these elements, in the same method. Most of those were relaxed by a learned potential and then loosely by DFT, which in a few left the potential's cell as it was.", "In our tests the cohesive energies of 22 transition metals missed by 0.4 eV per atom on average, and a compound carries its elements' errors in proportion.", "In our tests the cohesive energies of Th to Cm missed by up to 1 eV per atom.", "The states at the Fermi level are averaged over about 0.1 eV.", "Our list of phases has no other structure of this formula, so none was compared.", "The relaxed crystal is itself among the listed phases, one from the Materials Project.", "A partly filled 5f shell has several states in r²SCAN, and a calculation can end in one that is up to 0.1 eV per atom above the lowest, with another gap and another ranking of the magnetic orders. In our tests, r²SCAN's volumes for metals with moments on uranium ran from 4% too small to 7% too large. In our tests against measurement, r²SCAN bound U₂N₃ too strongly, by 0.12 to 0.15 eV per atom, though it had UN's formation energy right.", "The moments on uranium are the spins alone, without the orbital moment, which opposes the spin and is usually as large or larger. The real moments on uranium, and their order, may be quite different, and in many such metals they vanish.", "Uranium has no stable isotope, so this crystal is radioactive.", "DFT can miss strong correlation in the 5f bands of uranium, so the real states at the Fermi level may be quite different.", "r²SCAN can give a metal moments that are too large, or that the real one lacks, and can choose the wrong order."], "caution": "Some of these results are doubtful; see the notes after them.", "values": {"formation_energy_eV_per_atom": -1.792, "energy_above_hull_meV_per_atom": 0, "cohesive_energy_eV_per_atom": 7.14, "band_gap_eV": 0.0, "states_at_fermi_level_per_eV_per_atom": 0.33, "unenhanced_sommerfeld_coefficient_mJ_per_K2_per_mol_of_atoms": 0.77, "density_g_per_cm3": 14.11, "volume_Å3_per_atom": 13.08, "magnetic_order": "ferromagnetic", "kind_of_order_is_decided_in_this_method": false, "net_moment_μB_per_formula_unit": 2.12, "formation_energy_with_spin_orbit_eV_per_atom": -1.797, "band_gap_with_spin_orbit_eV": 0.0, "states_at_fermi_level_with_spin_orbit_per_eV_per_atom": 0.4, "dimensions_of_bonding": 3, "is_polar": false, "nearest_neighbours_Å": {"Hf–N": 2.24, "U–N": 2.49}, "neighbours": {"U": "6 N at 2.49 Å, 6 U at 3.25 Å and 6 Hf at 3.42 Å [UN₆ octahedron, angles 82 to 98°]", "Hf": "6 N at 2.24 Å, 6 Hf at 3.25 Å and 6 U at 3.42 Å [HfN₆ octahedron]", "N": "3 Hf at 2.24 Å and 3 U at 2.49 Å"}, "lowest_mixture_of_other_formulas": [{"formula": "U5Hf3N8", "space_group": "R-3m", "share_of_atoms": 0.8, "formation_energy_eV_per_atom": -1.706, "structure_is_from": "Alexandria"}, {"formula": "HfN", "space_group": "P6_3/mmc", "share_of_atoms": 0.2, "formation_energy_eV_per_atom": -1.918, "structure_is_from": "OQMD"}], "energy_above_that_mixture_meV_per_atom": -43}, "structure": {"cell": {"a": 3.246, "c": 17.198}, "sites": [["U", "3a", 0, 0, 0], ["Hf", "3b", 0, 0, 0.5], ["N", "6c", 0, 0, 0.2384]], "relaxed_in": "r²SCAN", "before_relaxation": {"source": "a calculated one from the Materials Project", "space_group": "R-3m", "cell": {"a": 3.236, "c": 17.208}, "sites": [["U", "3a", 0, 0, 0], ["Hf", "3b", 0, 0, 0.5], ["N", "6c", 0, 0, 0.238]]}}, "notes_on_the_results": {"notes": ["Through its 6 N, U shares edges with 6 U and 6 Hf, and corners with 6 Hf. Through its 6 N, Hf shares edges with 6 U and 6 Hf, and corners with 6 U.", "The formation energy is relative to α-U, hcp Hf and N₂ molecules.", "The HfN in the mixture lies 39 meV per atom below a measured form, which is in space group Fm-3m (COD 1539063).", "The magnetic order is undecided, since the lowest states are too close to rank with confidence."]}, "run_times": {"relaxation_and_ground_state": ["r²SCAN single point, 14 runs: from 3 s (4 atoms, 722 k-points, light settings) to 85 s (8 atoms, 2,000 k-points, spin-polarised) on 4 vCPUs, summing to 7.5 min.", "r²SCAN relaxation, 5 runs (spin-polarised): from 69 s (4 atoms, 864 k-points, 7 steps) to 13 min (8 atoms, 360 k-points, 8 steps) on 4 vCPUs, summing to 37 min.", "r²SCAN single point with band energies (4 atoms, 4,000 k-points, bands at 396 k-points, spin-polarised): 44 s on 4 vCPUs (Intel Xeon 6975P-C).", "r²SCAN single point with density of states (4 atoms, 2,916 k-points, spin-polarised): 39 s on 4 vCPUs (Intel Xeon Platinum 8375C).", "r²SCAN+SOC single point with density of states (4 atoms, 2,916 k-points): 74 s on 4 vCPUs (Intel Xeon 6975P-C).", "Together these used 3.2 vCPU-hours."]}}